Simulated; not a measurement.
{"formula": "HfCoNiZn", "space_group": "F-43m", "property": "orbital make-up of the electronic states", "method": {"name": "r²SCAN, with Löwdin's projections of the states", "program": "our DFT code", "known_error": "In our tests on 61 crystals, our DFT code and VASP agreed within 0.05 eV on a centre and 1 point on a share nine times in ten, but another choice of orbitals often changes a share by 10 to 60% of itself, and typically moves a centre by 0.1 eV, or by 0.3 for an early metal's d and 0.7 for a metal's p."}, "notes": ["Our DFT code projects the states on free atoms' orbitals, made orthogonal by Löwdin's method, and our own script averages over energy, so counts and shares are approximate.", "A shell's centre is the mean energy of the middle 80% of its filled states, over all its element's atoms, and its marks are the means around their 10% and 90% points. Its count includes its share of the bonds, so a formally empty shell has one too.", "In our tests against measurement (in arXiv:1505.05245 and arXiv:2007.11150), r²SCAN put the d states of Zn and Cd 1.6 to 3.2 eV too high.", "Energies are from the Fermi level, and states are counted down to −12 eV, or −17 for Hf 5d and Zn 3d. A shell may have gaps between its marks, so its centre is a mean and needn't be a level. Weight in a distant band can pull a mark far out, and the centre too.", "Densities of states are of both spins, and are converged to about 5%, except beside narrow peaks and in dips. Those at the Fermi level are averaged over about 0.1 eV, so beside a steep edge they take in its tail.", "The rest of the states lies in shells that aren't named, such as most elements' outer s, or in no orbital, as between the atoms. Most metals' empty p shells aren't projected on, so their neighbours' counts and shares take in part of that weight.", "These states are calculated without spin–orbit coupling, which would split Hf 5d.", "The remaining notes are on the crystal's structure and ground state.", "r²SCAN can give a metal moments that are too large, or that the real one lacks, and can choose the wrong order."], "structure": {"cell": {"a": 6.018}, "sites": [["Hf", "4a", 0, 0, 0], ["Co", "4c", 0.25, 0.25, 0.25], ["Ni", "4d", 0.75, 0.75, 0.75], ["Zn", "4b", 0.5, 0.5, 0.5]], "relaxed_in": "r²SCAN", "starting_structure": "a calculated one from the Open Quantum Materials Database"}, "values": {"filled_shells": {"Hf 5d": {"electrons_per_atom": 3.5, "centre_eV": -2.69, "lower_mark_eV": -5.6, "upper_mark_eV": -0.7}, "Co 3d": {"electrons_per_atom": 7.9, "centre_eV": -2.17, "lower_mark_eV": -3.7, "upper_mark_eV": -1.0}, "Ni 3d": {"electrons_per_atom": 8.8, "centre_eV": -2.27, "lower_mark_eV": -3.4, "upper_mark_eV": -1.3}, "Zn 3d": {"electrons_per_atom": 9.9, "centre_eV": -7.14, "lower_mark_eV": -7.3, "upper_mark_eV": -6.8}}, "states_at_the_fermi_level_per_eV_per_atom": 0.37, "mean_states_per_eV_per_atom_in_ranges_from_the_fermi_level": {"−1.5 to 0 eV": 0.88, "−0.3 to 0 eV": 0.37, "0 to 0.3 eV": 0.37, "0 to 1.5 eV": 0.52}, "shares_at_the_fermi_level_percent": {"Hf 5d": 36, "Ni 3d": 24, "Co 3d": 17, "Zn 3d": 1, "the rest": 22}, "states_at_the_fermi_level_per_eV_per_atom_of_its_element": {"Hf 5d": 0.53, "Co 3d": 0.25, "Ni 3d": 0.35, "Zn 3d": 0.013}}, "ground_state": {"method": "r²SCAN", "program": "our DFT code", "energy_above_hull_meV_per_atom": 0, "magnetic_order": "antiferromagnetic"}, "notes_on_the_results": {"notes": ["Within 1.5 eV of the Fermi level the density of states, per eV and atom and averaged over about 0.1 eV, is highest (1.89) at −1.45 eV. Within 1.5 eV of the Fermi level it is lowest (0.36) at +0.25 eV."]}, "run_times": {"this_property": ["Our DFT code, r²SCAN single point with density of states (8 atoms, 384 k-points, 2,816-point k-mesh for the density of states, spin-polarised): 73 s on 16 vCPUs (AMD EPYC)."]}}